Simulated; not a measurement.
{"formula": "Au5In2Sb2", "space_group": "P-1", "property": "optical response and colour of a metal", "method": {"name": "r²SCAN", "program": "dft", "known_error": "In our tests on 21 metals, its reflectance near 633 nm missed the measured one by 4 percentage points in the median, but by 19 to 28 in copper, TiN and AuAl₂, and in an earlier test by 38 in VN."}, "notes": ["The spectrum is that of independent particles, without local fields or spin–orbit coupling. The free electrons' damping isn't calculated, but taken as 0.1 eV. The transitions between bands are smeared by 0.1 eV, and their lifetimes, which would smooth peaks and dips, are left out.", "A reflectance is a flat surface's at normal incidence, and the colour is that of its mirror reflection in daylight. They and ε are means over polarisations. The film is free-standing and has that mean ε, and the sunlight is AM1.5G. The sphere is far smaller than the wavelength, and a value for a range is a mean over photon energy.", "r²SCAN puts the filled d bands of Au too high, so any transitions from them begin too low, in a true metal by some tenths of an eV.", "The lowest plasmon is taken as the first energy at which ε₁ rises through zero with an ε₂ under 2, or under 5 if that zero is sharp. The strongest peak of energy loss can lie far higher. Over 8 eV ε₁ often grazes zero, so the plasmon can be many eV wide, and another zero could have counted. Its energy hasn't been tested against measurement.", "The remaining notes are on the crystal's structure and ground state.", "The crystal's structure is within 0.1 Å of space group C2/m."], "caution": "The crystal's structure or ground state is in some doubt; see the notes after the results.", "structure": {"cell": {"a": 4.11, "b": 6.877, "c": 8.644, "alpha": 116.71, "beta": 90.51, "gamma": 107.23}, "sites": [["Au", "1a", 0, 0, 0], ["Au", "2i", 0.341, 0.6814, 0.2248], ["Au", "2i", 0.3275, 0.6557, 0.5483], ["In", "2i", 0.3241, 0.6491, 0.8823], ["Sb", "2i", 0.0137, 0.0271, 0.3265]], "relaxed_in": "r²SCAN", "starting_structure": "a calculated one from the Alexandria database"}, "values": {"unscreened_plasma_energy_of_free_electrons_eV": 6.62, "least_unscreened_plasma_energy_over_polarisations_eV": 6.04, "polarisation_of_plasmon_and_onset": "in the direction in which the crystal conducts best", "lowest_plasmon_eV": 10.03, "interband_onset_eV": null, "reflectance_percent": {"450 nm": 77, "550 nm": 80, "633 nm": 82, "650 nm": 82}, "permittivity_at_633_nm": {"ε1": -29, "ε2": 19}, "interband_ε2": {"0.5 eV": 115, "0.75 eV": 94, "1 eV": 65, "1.25 eV": 53, "1.5 eV": 37, "2 eV": 18, "3 eV": 7.8, "5 eV": 3.8}, "plasmonic_quality_−ε1/ε2_at_633_nm": 1.5, "colour_CIELAB": {"L*": 92, "a*": 1, "b*": 2, "C*": 2}, "sunlight_absorbed_by_an_opaque_piece_percent": 19, "daylight_through_a_10_nm_film_percent": 19, "width_of_hyperbolic_range_eV": 0.0, "absorption_of_a_small_sphere_in_water_um2_per_um3": {"400 to 700 nm": 9.4, "700 to 1350 nm": 1.9}, "mean_interband_ε2_from_800_to_2500_nm": 71}, "ground_state": {"method": "r²SCAN", "program": "dft", "energy_above_hull_meV_per_atom": 45, "magnetic_order": "none"}, "notes_on_the_results": {"notes": ["The free electrons' plasma energy is 6.62 eV (7.2 along a, 6.6 at 26° from c and 6.0 at 57° from b). The plasmon is given for light polarised in the direction in which the crystal conducts best. With the transitions between bands, the lowest plasmon lies at 10.03 eV, where that polarisation's ε₁ rises through zero and ε₂, with the free electrons' part, is 1.3.", "For light polarised in the direction in which the crystal conducts best, the ε₂ of the transitions between bands is already over 1 at 0.3 eV, the lowest energy that is looked at, so no onset is given. A clear window, in which it stays under 1 just above the plasmon, is looked for only where the plasmon lies under 5 eV.", "At 633 nm, depending on the polarisation, the reflectance runs from 79 to 85%, a contrast of 6 points.", "The absorption of a small sphere of it in water has no strong, clear peak between 0.5 and 5 eV, but rises to 139 μm² per μm³ by 5 eV. The sphere's plasmon needs ε₁ near −3.5 and a small ε₂.", "The remaining notes are on the crystal's structure and ground state.", "The crystal's relaxation moved far from the starting structure."]}, "run_times": {"this_property": ["r²SCAN single point with independent-particle optics (9 atoms, 336 k-points, 168-point k-mesh for the optics, 136 bands, k·p interpolation between the k-points): 69 s on 16 vCPUs (Intel Xeon)."]}}